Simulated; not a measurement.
{"formula": "Sr2ZnSbN", "space_group": "P2_1/m", "property": "lattice thermal conductivity", "of": {"temperature_K": 600}, "method": {"name": "the phonons' Boltzmann equation with three-phonon, four-phonon and isotope scattering, and wave-like tunnelling between branches, on forces from r²SCAN+rVV10", "program": "The DFT code, phono3py 4.13 and FourPhonon 1.3, with our own scripts for the force constants", "known_error": "In our test of r²SCAN near 300 K on 7 crystals with such strongly damped phonons, it was typically a factor of 1.4 from the measured value, and mostly too low."}, "notes": ["The crystal is taken as perfectly ordered, and any mixing of its elements on one kind of site, as in a solid solution, would usually lower the conductivity, and greatly if their masses differ widely.", "The conductivity is a mean over directions, for the perfect lattice as it is at 0 K, whether or not that survives to this temperature.", "The force constants were fitted to the forces in 142 randomly displaced supercells, with Born charges found by perturbation theory with r²SCAN.", "The strongest bonds set the cubic forces' share, which says little of a loosely held atom.", "The carriers' medians are weighted by the heat that each mode carries, and that of the free path needn't be the product of the other two. These medians follow whichever modes still carry the heat, so more scattering can raise them.", "Branches are counted from the lowest at each wavevector.", "The phonons' mesh has 945 wavevectors, and a listed mode's share of the heat is that of all its equivalent wavevectors together. The modes nearest Γ also stand for the longer waves that the mesh misses, so their shares, and those of the lowest frequencies, depend on the mesh.", "Tunnelling between branches is in the conductivity, and is left out of the shares of the heat and of the medians.", "An element's sites are numbered in the order in which the structure lists them.", "Wavevectors q are in the reciprocal axes of the conventional cell.", "The values leave out spin–orbit coupling.", "The remaining notes are on the crystal's structure and ground state.", "Without spin–orbit coupling, a narrow gap in r²SCAN+rVV10 of a compound of Sb, Te, Hg or Tl can be too wide as well as too narrow."], "caution": "Some of these results are doubtful; see the notes after them.", "values": {"conductivity_W_per_m_K": 1.5, "conductivity_by_axis_W_per_m_K": {"a": 1.5, "b": 2.0, "c": 1.1}, "principal_conductivities_W_per_m_K": [1.1, 1.5, 2.0], "isotopically_pure_conductivity_W_per_m_K": 1.6, "conductivity_in_100_nm_grains_W_per_m_K": 1.3, "conductivity_by_axis_within_one_100_nm_grain_W_per_m_K": {"a": 1.2, "b": 1.8, "c": 0.83}, "frequency_below_which_heat_is_carried_in_100_nm_grains_cm-1": {"50%": 56, "90%": 110}, "percent_of_heat_by_the_lowest_three_branches_in_100_nm_grains": 63, "lattice_thermal_diffusivity_mm2_per_s": 0.95, "isochoric_heat_capacity_MJ_per_m3_K": 1.64, "heat_carriers": {"median_free_path_nm": 12, "median_speed_km_per_s": 2.2, "median_lifetime_ps": 5.3, "percent_of_heat_capacity_that_carries_half_the_heat": 1.3}, "frequency_below_which_heat_is_carried_cm-1": {"50%": 49, "90%": 103}, "percent_of_heat_by_frequency_cm-1": {"0 to 20": 12, "20 to 40": 29, "40 to 60": 22, "60 to 80": 18, "80 to 100": 9, "100 to 120": 5, "120 to 140": 1, "over 140": 5}, "percent_of_heat_by_branch": {"1": 23, "2": 22, "3": 24, "4": 6, "5": 5, "6": 4, "7 to 30": 16}, "modes_that_carry_the_most_heat": [{"branch": 1, "at": "q = (1/9, 0, 0)", "equivalent_wavevectors": 2, "frequency_cm-1": 13, "speed_km_per_s": 2.3, "lifetime_ps": 88, "percent_of_heat": 2.1}, {"branch": 3, "at": "q = (0, 1/15, 0)", "equivalent_wavevectors": 2, "frequency_cm-1": 26, "speed_km_per_s": 4.8, "lifetime_ps": 19, "percent_of_heat": 2.0}, {"branch": 2, "at": "q = (0, 1/15, 1/7)", "equivalent_wavevectors": 4, "frequency_cm-1": 20, "speed_km_per_s": 2.5, "lifetime_ps": 40, "percent_of_heat": 2.0}, {"branch": 3, "at": "q = (1/9, 1/15, 0)", "equivalent_wavevectors": 4, "frequency_cm-1": 35, "speed_km_per_s": 4.5, "lifetime_ps": 12, "percent_of_heat": 1.9}, {"branch": 3, "at": "q = (0, 0, 1/7)", "equivalent_wavevectors": 2, "frequency_cm-1": 22, "speed_km_per_s": 3.9, "lifetime_ps": 26, "percent_of_heat": 1.9}, {"branch": 1, "at": "q = (0, 0, 1/7)", "equivalent_wavevectors": 2, "frequency_cm-1": 13, "speed_km_per_s": 2.2, "lifetime_ps": 78, "percent_of_heat": 1.8}, {"branch": 3, "at": "q = (1/9, 0, −1/7)", "equivalent_wavevectors": 2, "frequency_cm-1": 26, "speed_km_per_s": 3.9, "lifetime_ps": 24, "percent_of_heat": 1.8}, {"branch": 3, "at": "q = (1/9, 0, 0)", "equivalent_wavevectors": 2, "frequency_cm-1": 25, "speed_km_per_s": 4.4, "lifetime_ps": 17, "percent_of_heat": 1.5}], "heat_capacity_weighted_anharmonic_linewidth_percent_of_frequency": 4.8, "cubic_forces_at_classical_thermal_displacements_percent_of_harmonic": 27, "four_phonon_percent_of_heat_carrying_phonons_scattering": 13, "tunnelling_percent_of_conductivity": 11}, "structure": {"cell": {"a": 7.069, "b": 4.184, "c": 8.776, "beta": 108.42}, "sites": [["Sr", "2e", 0.1888, 0.25, 0.3687], ["Sr", "2e", 0.1959, 0.25, 0.9686], ["Zn", "2e", 0.5506, 0.25, 0.7585], ["Sb", "2e", 0.68, 0.25, 0.3011], ["N", "2e", 0.8327, 0.25, 0.8316]], "relaxed_in": "r²SCAN+rVV10", "starting_structure": "a calculated one from the Alexandria database"}, "ground_state": {"method": "r²SCAN+rVV10", "program": "dft", "energy_above_hull_meV_per_atom": 0, "magnetic_order": "none"}, "notes_on_the_results": {"notes": ["The direction of the lowest principal value lies 4° from c.", "The conductivity would be 20% higher without four-phonon scattering, and 1% lower in the relaxation-time approximation.", "Our own correction for the longest sound waves, which phono3py's mesh samples poorly, gives 10% of the conductivity.", "The grains' walls are taken to scatter every phonon. The conductivity in grains includes 0.17 W/(m K) of tunnelling, which was calculated again with the walls' scattering added to the modes' widths. The values by axis within one grain include tunnelling.", "Tunnelling isn't calculated again for the mean values without four-phonon scattering and with one isotope of each element, but is held at 0.17 W/(m K).", "By the fitted force constants, the lowest optical mode at Γ is 58 cm⁻¹, with 42% of its kinetic energy on Sr (35% on Sr1), 34% on Zn and 22% on Sb; and the lowest mode of the waves that double the cell, at q = (0, 0, 1/2), is 36 cm⁻¹, moving the atoms mostly along a, with 43% of its kinetic energy on Sr (27% on Sr2 and 16% on Sr1), 32% on Sb and 21% on Zn. Under 40 cm⁻¹ the fit can be off by tens of cm⁻¹, and can hide a weak instability. A mode can be low because its atoms are heavy, so these shares needn't show which atom is held most loosely.", "At 600 K its phonons are strongly damped. Heat then also shifts their frequencies, which is left out, and can change the value by a third or more.", "A separate calculation of its harmonic spectrum, by frozen waves, found no imaginary mode at its own wavevectors."]}, "run_times": {"this_property": ["Drawing of randomly displaced supercells: 1 s on 4 vCPUs (AMD EPYC).", "r²SCAN+rVV10 single point, 112 runs: from 10 s (40 atoms, 8 k-points) to 36 s (50 atoms, 24 k-points) on 16 vCPUs (AMD EPYC), summing to 26 min.", "r²SCAN+rVV10 single point, 34 runs: from 17 s (30 atoms, 8 k-points) to 32 s (30 atoms, 2×2×2 k-mesh) on 4 vCPUs (AMD EPYC), summing to 12 min.", "r²SCAN DFPT permittivity and Born charges with their ground state (10 atoms, 96 k-points, 260-point k-mesh for the density and further k-points of its own for the field's response): 94 s on 16 vCPUs (AMD EPYC).", "phono3py and FourPhonon, phonon Boltzmann transport with three-phonon scattering and randomly sampled four-phonon processes, after a fit of force constants to given forces (10 atoms, 945 three-phonon q-points): 6.0 min on 16 vCPUs (AMD EPYC).", "Together these used 9.9 vCPU-hours."]}}